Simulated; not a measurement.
{"material": "amorphous Ta₅₅Ge₄₀Zn₅ oxide", "family": "optical oxide films and glasses", "design": {"base": "Ta", "second": "Zn", "second_percent": 5, "third": "Ge", "third_percent": 40, "fourth": null, "fourth_percent": 0}, "nominal_atomic_percent": {"Ge": 12.4, "O": 68.99, "Ta": 17.05, "Zn": 1.55}, "method": "One cell of this glass, which learned potentials quenched from the melt and DFT then relaxed. One cell's values scatter about the glass's. Springs kept the hot anions from pairing. So fast a quench leaves more disorder than a real glass has, and the composition may really crystallise or unmix. VASP then calculated the cells in r²SCAN+rVV10 at one k-point, without spin. A cell counts as relaxed if no force is over 0.15 eV/Å. A learned potential proposes how the ions follow a strain or a field, and directions in which it slides are pinned. That can leave one cell's modulus a fifth too high. The moduli are Voigt's averages, an upper bound. Neighbours are counted within 1.32 times the cation's usual distance to its three nearest anions, and their means are over the cations. The mean bond length averages each kind of bond's median. The formation energy is from the elements' crystals and molecules, whose runs had their own cutoff and k-meshes, with no correction. The electrons' responses are plain r²SCAN's. The spectrum is of independent electrons on a finer mesh, with the empty bands raised by HSE06's shift. Tauc's line is fitted where α is 30,000 to 200,000 per cm, and no gap is given where it ends well below the cells' lowest transitions. The index is at 633 nm, from ε∞ in a finite field, with that spectrum's dispersion.", "check_against_measurements": {"summary": "Against measurements on dense films and bulk glasses of oxides and oxynitrides, this method's mean error, and its root-mean-square error in a change, were: density 1% low and 5% (45 cases); Young's modulus 18% low and 21% (29 cases); index 1% high and 3% (34 cases); dielectric constant κ 3% low and 37% (76 cases); Tauc gap 13% low and 23% (31 cases, and 1 with no value). Over amorphous materials of all sorts, they were 1% high and 2% for 50 bond lengths, and 1% high and 13% for 53 coordination numbers. No formation energy or thermal conductivity was compared.", "properties": {"density": {"bar": "met", "least_change_taken_as_resolved": "12%"}, "Young's modulus": {"bar": "missed, with an error in a change of 21% (23% among films), against a bar of 11% and 64% for predicting no change", "least_change_taken_as_resolved": "26%"}, "refractive index": {"bar": "missed, with an error in a change of 4.1% among films, against a bar of 3.5% and 19% for predicting no change", "least_change_taken_as_resolved": "7%"}, "dielectric constant κ": {"bar": "missed, with an error in a change of 37% (45% among films), against a bar of 15% and 90% for predicting no change", "least_change_taken_as_resolved": "57%"}, "Tauc gap": {"bar": "missed, with an error in a change of 23%, against a bar of 9% and 39% for predicting no change", "least_change_taken_as_resolved": "26%"}, "mean bond length": {"bar": "missed, with an error in a change of 2.7% among films, against a bar of 2% and 22% for predicting no change", "least_change_taken_as_resolved": "4%"}, "mean coordination number": {"bar": "missed, with an error in a change of 13% (15% among films), against a bar of 10% and 69% for predicting no change", "least_change_taken_as_resolved": "17%"}}}, "atoms_in_the_cell": {"Ge": 12, "O": 66, "Ta": 16, "Zn": 2}, "density_g_per_cm3": 5.909, "mean_coordination": 4.967, "mean_bond_length_angstrom": 1.888, "formation_energy_ev_per_atom": -2.46, "static_dielectric_constant": 11.419, "refractive_index": 1.91, "tauc_gap_ev": 4.901, "electronic_dielectric_constant": 3.524, "hse06_gap_between_levels_at_gamma_ev": 4.884, "failures": ["It gave no elastic constants. They came out unstable, which this method's noise can cause."], "structure_from_the_learned_potential": {"cubic_cell_side_angstrom": 11.282, "positions_angstrom": {"Ge": [[8.083, 7.08, 8.614], [10.243, 5.422, 0.856], [2.689, 8.695, 1.007], [2.492, 1.913, 10.088], [7.994, 4.555, 2.572], [1.239, 6.663, 2.387], [8.714, 10.099, 1.169], [7.607, 7.065, 0.501], [1.23, 2.209, 2.944], [2.883, 8.72, 6.708], [1.938, 4.587, 0.251], [0.563, 10.69, 1.917]], "O": [[1.291, 5.615, 8.325], [0.574, 1.142, 1.731], [4.294, 6.524, 8.673], [10.658, 6.04, 5.774], [7.058, 6.782, 10.058], [3.982, 1.02, 10.022], [6.693, 2.111, 6.428], [8.047, 10.92, 2.569], [3.035, 9.25, 8.297], [6.872, 3.434, 3.261], [7.897, 11.042, 6.926], [10.362, 3.302, 5.585], [5.695, 9.504, 6.23], [5.671, 7.268, 0.591], [2.203, 5.311, 1.818], [8.479, 8.75, 8.65], [6.746, 6.951, 7.511], [3.283, 5.03, 6.552], [7.808, 4.257, 6.515], [10.861, 6.034, 2.453], [10.788, 8.416, 7.401], [9.464, 1.986, 7.677], [10.325, 10.447, 5.753], [3.455, 8.405, 10.787], [7.213, 6.036, 1.966], [0.651, 0.838, 7.028], [4.006, 5.841, 3.815], [0.242, 4.896, 11.11], [8.166, 10.963, 11.014], [4.816, 3.264, 4.897], [2.875, 2.798, 2.844], [2.147, 10.327, 1.199], [9.948, 1.897, 10.187], [9.305, 6.663, 0.091], [1.142, 0.883, 9.77], [8.084, 8.436, 5.881], [9.062, 4.181, 1.222], [1.237, 1.424, 4.498], [7.926, 1.927, 1.367], [1.176, 7.807, 1.075], [1.692, 7.361, 3.873], [1.716, 7.361, 6.494], [8.964, 5.003, 3.919], [7.841, 8.625, 1.213], [2.229, 2.861, 0.27], [4.08, 7.692, 5.835], [4.993, 4.757, 1.878], [1.408, 4.897, 4.673], [2.301, 10.066, 5.731], [0.036, 3.466, 2.937], [3.78, 7.977, 2.187], [5.596, 9.228, 9.366], [10.454, 10.021, 1.08], [5.402, 1.684, 2.344], [6.942, 2.117, 9.75], [10.092, 10.685, 8.552], [0.526, 10.283, 3.586], [2.599, 3.148, 8.82], [6.105, 0.387, 4.437], [6.096, 7.586, 3.823], [4.926, 0.562, 7.583], [9.564, 6.162, 8.387], [8.495, 1.708, 4.456], [5.881, 5.722, 5.603], [5.045, 3.879, 8.036], [3.062, 5.297, 10.442]], "Ta": [[10.894, 0.99, 8.613], [3.096, 4.958, 8.48], [4.997, 7.67, 9.991], [11.187, 6.627, 7.416], [7.225, 1.259, 3.1], [4.677, 3.262, 2.998], [8.629, 2.609, 6.177], [6.248, 7.693, 5.797], [9.184, 9.557, 7.031], [0.779, 11.089, 5.353], [2.72, 6.187, 5.131], [5.145, 6.677, 2.478], [6.173, 0.05, 6.29], [8.256, 1.545, 10.853], [10.786, 4.623, 4.385], [5.844, 4.024, 6.332]], "Zn": [[4.158, 10.615, 8.966], [5.26, 2.06, 8.863]]}}, "structure_relaxed_by_dft": {"cubic_cell_side_angstrom": 11.165, "positions_angstrom": {"Ge": [[7.983, 6.892, 8.447], [10.114, 5.496, 0.657], [2.717, 8.703, 1.029], [2.464, 1.786, 10.084], [7.795, 4.179, 2.247], [1.196, 6.622, 2.274], [8.55, 10.127, 1.141], [7.466, 7.058, 0.371], [1.123, 2.15, 2.884], [3.04, 8.513, 6.641], [1.878, 4.506, 0.207], [0.49, 10.482, 2.02]], "O": [[1.292, 5.387, 8.05], [0.293, 1.041, 1.803], [4.221, 6.388, 8.524], [10.481, 6.104, 5.516], [6.932, 6.589, 9.861], [4.032, 1.015, 10.16], [6.494, 2.096, 6.487], [7.741, 10.885, 2.516], [3.467, 8.87, 8.26], [6.56, 3.544, 3.38], [7.805, 10.93, 6.875], [10.126, 3.329, 5.536], [5.621, 9.363, 6.151], [5.514, 7.209, 0.463], [2.139, 5.236, 1.766], [8.444, 8.555, 8.56], [6.623, 6.863, 7.367], [3.535, 4.875, 6.429], [7.606, 4.219, 6.58], [10.688, 6.017, 2.302], [10.745, 8.29, 7.316], [9.369, 1.965, 7.684], [10.261, 10.383, 5.74], [3.504, 8.669, 10.677], [7.133, 5.849, 1.725], [0.709, 0.891, 7.029], [3.994, 5.541, 3.684], [0.273, 5.018, 10.823], [8.419, 0.267, 11.141], [4.627, 3.105, 4.894], [2.76, 2.716, 2.784], [2.117, 10.305, 1.318], [10.148, 2.19, 10.098], [9.212, 6.821, 0.015], [1.213, 0.635, 9.738], [8.046, 8.355, 5.793], [8.93, 4.165, 0.704], [1.138, 1.411, 4.473], [7.907, 2.345, 1.718], [1.2, 7.801, 0.989], [1.686, 7.177, 3.815], [1.81, 7.203, 6.409], [8.852, 4.716, 3.519], [7.547, 8.758, 0.829], [1.999, 2.764, 0.319], [4.115, 7.519, 5.611], [4.875, 4.646, 1.625], [1.37, 4.699, 4.726], [2.388, 9.974, 5.92], [11.164, 3.461, 2.808], [3.706, 7.808, 2.172], [5.801, 9.174, 9.307], [10.232, 9.7, 1.352], [5.249, 1.714, 2.288], [7.098, 2.431, 9.886], [9.971, 10.589, 8.526], [0.683, 10.04, 3.68], [2.481, 3.001, 8.797], [5.816, 0.421, 4.516], [6.102, 7.424, 3.628], [4.902, 0.531, 7.756], [9.474, 5.981, 8.183], [8.24, 1.705, 4.517], [5.907, 5.614, 5.417], [4.952, 3.751, 8.113], [3.067, 5.177, 10.317]], "Ta": [[10.832, 0.995, 8.598], [3.111, 4.782, 8.389], [4.886, 7.699, 9.741], [11.085, 6.494, 7.221], [6.927, 1.264, 3.205], [4.523, 3.324, 2.975], [8.434, 2.592, 6.232], [6.232, 7.555, 5.601], [9.108, 9.461, 7.0], [0.853, 10.962, 5.392], [2.7, 5.976, 5.022], [5.102, 6.501, 2.305], [6.03, 0.028, 6.36], [8.512, 2.147, 10.977], [10.571, 4.576, 4.274], [5.592, 3.983, 6.29]], "Zn": [[4.187, 10.477, 9.128], [5.399, 2.042, 9.029]]}}, "run_times": ["melt and quench on the learned potential PET-MAD-S 1.6 (with VASP's single points, to correct its pressure), 6 runs (96 to 103 atoms): 6,453 to 13,986 s each on 4 vCPUs (AMD EPYC, Intel Xeon).", "r²SCAN+rVV10 relaxation in VASP, 6 runs (96 to 103 atoms): 1,163 to 2,686 s each on 16 vCPUs (AMD EPYC, Intel Xeon).", "r²SCAN response to a field in VASP, 4 runs (96 to 101 atoms): 2,306 to 3,760 s each on 16 vCPUs (AMD EPYC, Intel Xeon).", "r²SCAN+rVV10 force constants in VASP, 4 runs (96 to 101 atoms): 1,050 to 1,915 s each on 16 vCPUs (AMD EPYC, Intel Xeon).", "r²SCAN+rVV10 elastic constants in VASP, with no result: 1,789 s on 16 vCPUs (AMD EPYC).", "HSE06 levels in VASP, 4 runs (96 to 101 atoms): 233 to 371 s each on 16 vCPUs (AMD EPYC, Intel Xeon).", "r²SCAN optical spectrum in VASP, 4 runs (96 to 101 atoms): 772 to 962 s each on 16 vCPUs (AMD EPYC, Intel Xeon).", "r²SCAN+rVV10 elastic constants in VASP, 5 runs (96 to 103 atoms): 1,470 to 3,455 s each on 16 vCPUs (AMD EPYC, Intel Xeon)."]}